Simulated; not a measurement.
{"material": "amorphous Si₃₁Al₂₉B₂₇Zr₁₃ oxide", "family": "silicate glasses and oxynitrides", "design": {"base": "Si", "second": "Al", "second_percent": 29, "third": "B", "third_percent": 27, "fourth": "Zr", "fourth_percent": 13, "nitrogen": 0}, "nominal_atomic_percent": {"Al": 10.66, "B": 9.93, "O": 63.24, "Si": 11.4, "Zr": 4.78}, "method": "One cell of this glass, which learned potentials quenched from the melt and DFT then relaxed. One cell's values scatter about the glass's. Springs kept the hot anions from pairing. So fast a quench leaves more disorder than a real glass has, and the composition may really crystallise or unmix. VASP then calculated the cells in r²SCAN+rVV10 at one k-point, without spin. A cell counts as relaxed if no force is over 0.15 eV/Å. A learned potential proposes how the ions follow a strain or a field, and directions in which it slides are pinned. That can leave one cell's modulus a fifth too high. The moduli are Voigt's averages, an upper bound. Neighbours are counted within 1.32 times the cation's usual distance to its three nearest anions, and their means are over the cations. The mean bond length averages each kind of bond's median. The formation energy is from the elements' crystals and molecules, whose runs had their own cutoff and k-meshes, with no correction. The electrons' responses are plain r²SCAN's. The spectrum is of independent electrons on a finer mesh, with the empty bands raised by HSE06's shift. Tauc's line is fitted where α is 30,000 to 200,000 per cm, and no gap is given where it ends well below the cells' lowest transitions. The index is at 633 nm, from ε∞ in a finite field, with that spectrum's dispersion.", "check_against_measurements": {"summary": "Against measurements on dense films and bulk glasses of oxides and oxynitrides, this method's mean error, and its root-mean-square error in a change, were: density 1% low and 5% (45 cases); Young's modulus 18% low and 21% (29 cases); index 1% high and 3% (34 cases); dielectric constant κ 3% low and 37% (76 cases); Tauc gap 13% low and 23% (31 cases, and 1 with no value). Over amorphous materials of all sorts, they were 1% high and 2% for 50 bond lengths, and 1% high and 13% for 53 coordination numbers. No formation energy or thermal conductivity was compared.", "properties": {"density": {"bar": "met", "least_change_taken_as_resolved": "12%"}, "Young's modulus": {"bar": "missed, with an error in a change of 21% (23% among films), against a bar of 11% and 64% for predicting no change", "least_change_taken_as_resolved": "26%"}, "refractive index": {"bar": "missed, with an error in a change of 4.1% among films, against a bar of 3.5% and 19% for predicting no change", "least_change_taken_as_resolved": "7%"}, "dielectric constant κ": {"bar": "missed, with an error in a change of 37% (45% among films), against a bar of 15% and 90% for predicting no change", "least_change_taken_as_resolved": "57%"}, "Tauc gap": {"bar": "missed, with an error in a change of 23%, against a bar of 9% and 39% for predicting no change", "least_change_taken_as_resolved": "26%"}, "mean bond length": {"bar": "missed, with an error in a change of 2.7% among films, against a bar of 2% and 22% for predicting no change", "least_change_taken_as_resolved": "4%"}, "mean coordination number": {"bar": "missed, with an error in a change of 13% (15% among films), against a bar of 10% and 69% for predicting no change", "least_change_taken_as_resolved": "17%"}}}, "atoms_in_the_cell": {"Al": 11, "B": 11, "O": 63, "Si": 11, "Zr": 4}, "density_g_per_cm3": 2.988, "youngs_modulus_gpa": 106.95, "mean_coordination": 4.324, "mean_bond_length_angstrom": 1.721, "formation_energy_ev_per_atom": -2.946, "bulk_modulus_gpa": 66.634, "shear_modulus_gpa": 43.388, "failures": [], "structure_from_the_learned_potential": {"cubic_cell_side_angstrom": 10.616, "positions_angstrom": {"Al": [[2.572, 8.643, 1.998], [7.652, 8.73, 1.326], [9.051, 2.64, 0.023], [2.807, 7.283, 7.551], [7.092, 0.674, 6.966], [2.385, 5.35, 9.633], [5.395, 3.575, 7.372], [10.034, 6.885, 3.098], [3.272, 3.274, 1.549], [1.525, 2.289, 10.132], [7.619, 3.427, 5.529]], "B": [[9.533, 10.56, 2.366], [8.712, 9.443, 9.008], [1.447, 10.049, 5.204], [9.8, 0.417, 10.583], [2.416, 0.647, 3.312], [9.799, 4.919, 6.772], [7.694, 6.631, 2.643], [4.942, 5.209, 0.271], [1.76, 2.75, 3.938], [7.395, 0.626, 1.229], [8.682, 7.14, 9.979]], "O": [[3.881, 7.833, 2.742], [1.375, 3.374, 1.051], [2.35, 3.307, 5.0], [10.509, 5.13, 2.587], [2.552, 4.756, 2.633], [4.11, 2.775, 8.257], [10.473, 1.708, 10.205], [4.196, 4.304, 6.309], [2.474, 10.314, 2.418], [2.269, 1.152, 8.885], [5.358, 6.222, 4.122], [9.884, 6.294, 7.227], [5.776, 10.238, 6.668], [3.709, 4.637, 0.132], [6.659, 7.664, 6.535], [8.567, 3.397, 4.01], [1.391, 5.921, 0.392], [0.022, 6.984, 4.782], [8.164, 10.252, 2.17], [7.359, 5.403, 2.156], [1.209, 7.62, 2.784], [6.169, 3.721, 4.562], [3.402, 6.859, 9.2], [3.172, 8.643, 0.383], [5.43, 8.843, 4.573], [5.359, 8.638, 9.481], [6.722, 2.451, 6.84], [4.71, 3.657, 2.53], [6.528, 10.117, 0.612], [2.577, 2.025, 2.992], [0.433, 2.824, 3.649], [8.274, 3.63, 9.517], [9.099, 3.223, 1.637], [1.993, 8.821, 5.004], [2.626, 6.257, 4.911], [2.256, 5.586, 7.698], [4.069, 8.166, 6.817], [9.945, 0.178, 3.628], [7.445, 10.271, 8.653], [8.7, 8.998, 5.074], [10.009, 7.022, 9.687], [1.24, 8.024, 7.849], [5.101, 0.668, 9.313], [2.069, 0.526, 4.645], [3.36, 2.043, 0.232], [7.776, 6.168, 9.915], [10.311, 10.599, 1.266], [9.782, 10.14, 9.515], [8.339, 6.547, 3.939], [6.057, 4.364, 0.192], [8.506, 0.837, 5.933], [6.625, 7.751, 2.47], [0.291, 10.245, 5.901], [5.107, 6.559, 0.407], [6.766, 1.663, 1.851], [8.164, 8.453, 10.175], [0.177, 4.048, 6.723], [1.678, 3.745, 9.134], [8.362, 1.016, 0.206], [8.509, 4.772, 6.291], [8.84, 7.425, 1.863], [9.128, 8.584, 7.884], [6.228, 4.796, 8.261]], "Si": [[7.122, 4.732, 9.575], [5.437, 8.728, 6.204], [5.255, 7.686, 3.476], [9.81, 3.603, 3.018], [10.402, 7.552, 8.201], [6.078, 10.058, 9.631], [1.579, 7.357, 4.447], [4.24, 7.738, 10.263], [1.305, 4.92, 1.614], [3.76, 1.576, 9.313], [9.463, 10.403, 5.165]], "Zr": [[6.723, 3.56, 2.576], [8.409, 7.226, 5.858], [2.216, 3.75, 7.109], [4.059, 4.757, 4.324]]}}, "structure_relaxed_by_dft": {"cubic_cell_side_angstrom": 10.525, "positions_angstrom": {"Al": [[2.521, 8.455, 1.891], [7.536, 8.587, 1.261], [9.03, 2.574, 10.52], [2.756, 7.016, 7.127], [6.94, 0.731, 6.94], [2.315, 5.361, 9.573], [5.438, 3.748, 7.41], [9.918, 6.828, 3.131], [3.266, 3.229, 1.561], [1.52, 2.346, 10.094], [7.617, 3.092, 5.501]], "B": [[9.428, 10.386, 2.292], [8.674, 9.296, 8.87], [1.252, 10.262, 5.167], [9.767, 0.33, 10.439], [2.439, 0.642, 3.131], [9.677, 4.7, 6.729], [7.606, 6.556, 2.636], [4.911, 5.146, 0.242], [1.784, 2.419, 4.087], [7.331, 0.562, 1.148], [8.772, 7.059, 9.974]], "O": [[3.796, 7.636, 2.66], [1.404, 3.408, 1.15], [2.432, 3.133, 5.06], [10.457, 5.082, 2.69], [2.609, 4.772, 2.781], [4.249, 3.036, 8.461], [10.466, 1.616, 10.146], [4.191, 4.318, 6.333], [2.491, 10.123, 2.384], [2.313, 1.498, 8.517], [5.27, 6.099, 4.125], [9.742, 6.088, 7.188], [5.676, 10.208, 6.528], [3.667, 4.577, 0.189], [6.551, 7.63, 6.477], [8.512, 3.292, 3.932], [1.482, 5.987, 0.548], [10.421, 7.13, 4.834], [8.062, 10.097, 2.104], [7.32, 5.314, 2.173], [1.168, 7.572, 2.861], [6.128, 3.479, 4.541], [3.342, 6.764, 8.97], [3.156, 8.562, 0.286], [5.32, 8.748, 4.471], [5.321, 8.539, 9.249], [6.593, 2.465, 6.948], [4.732, 3.554, 2.489], [6.45, 9.982, 0.522], [2.657, 1.995, 2.892], [0.479, 2.711, 3.707], [8.224, 3.539, 9.402], [9.127, 3.16, 1.6], [1.779, 9.048, 4.974], [2.498, 6.523, 5.257], [2.148, 5.408, 7.648], [3.985, 8.172, 6.757], [9.802, 0.183, 3.55], [7.393, 10.158, 8.495], [8.477, 9.125, 5.199], [10.087, 6.986, 9.608], [1.233, 7.872, 7.549], [5.04, 0.672, 9.155], [1.902, 0.767, 4.468], [3.242, 1.942, 0.223], [7.93, 6.038, 10.056], [10.236, 10.355, 1.213], [9.751, 10.026, 9.318], [8.218, 6.556, 3.946], [6.035, 4.303, 0.178], [8.235, 1.15, 5.711], [6.517, 7.625, 2.41], [0.14, 0.047, 5.89], [5.079, 6.503, 0.277], [6.716, 1.607, 1.756], [8.166, 8.357, 10.053], [0.167, 3.832, 6.711], [1.493, 3.814, 9.191], [8.336, 0.946, 0.154], [8.422, 4.51, 6.231], [8.776, 7.355, 1.844], [9.062, 8.396, 7.768], [6.322, 4.995, 8.211]], "Si": [[7.156, 4.725, 9.54], [5.33, 8.686, 6.11], [5.156, 7.542, 3.426], [9.813, 3.5, 3.015], [10.369, 7.37, 8.054], [6.008, 9.953, 9.454], [1.462, 7.515, 4.56], [4.182, 7.649, 10.008], [1.381, 4.951, 1.748], [3.787, 1.692, 9.202], [9.238, 10.514, 5.09]], "Zr": [[6.737, 3.46, 2.544], [8.322, 7.231, 5.868], [2.164, 3.54, 7.173], [4.135, 4.51, 4.337]]}}, "run_times": ["melt and quench on the learned potential PET-MAD-S 1.6 (with VASP's single points, to correct its pressure), 6 runs (98 to 100 atoms): 4,169 to 6,624 s each on 4 vCPUs (AMD EPYC, Intel Xeon).", "r²SCAN+rVV10 relaxation in VASP, 6 runs (98 to 100 atoms): 233 to 608 s each on 16 vCPUs (AMD EPYC, Intel Xeon).", "r²SCAN response to a field in VASP, 4 runs (98 atoms): 1,088 to 1,870 s each on 16 vCPUs (AMD EPYC).", "r²SCAN+rVV10 force constants in VASP, 4 runs (98 atoms): 635 to 759 s each on 16 vCPUs (AMD EPYC, Intel Xeon).", "r²SCAN+rVV10 elastic constants in VASP, 6 runs (98 to 100 atoms): 600 to 1,541 s each on 16 vCPUs (AMD EPYC, Intel Xeon).", "HSE06 levels in VASP, 4 runs (98 atoms): 129 to 199 s each on 16 vCPUs (AMD EPYC, Intel Xeon).", "r²SCAN optical spectrum in VASP, 4 runs (98 atoms): 564 to 701 s each on 16 vCPUs (AMD EPYC).", "r²SCAN response to a field in VASP (again, by damped steps, as the Born charges had missed their sum rule), 3 runs (98 atoms): 1,494 to 2,718 s each on 16 vCPUs (AMD EPYC, Intel Xeon)."]}